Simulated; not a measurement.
{"formula": "LaAg2InF8", "space_group": "P2/m", "property": "relaxed structure and formation energy", "method": {"name": "r²SCAN", "program": "dft", "known_error": "On oxides and halides in our tests, it missed measured formation enthalpies by 0.07 eV per atom and volumes by 1% on average. Its competing phases and elements may have used one too. Put on one zero, their energies agreed within 0.13 meV per atom in nine of ten, but about one magnetic run in fifty ended in another state."}, "notes": ["A learned potential took the relaxation's first steps, and DFT finished it. No distortion of lower symmetry was looked for, except any that an order of spins or orbitals brings, so the crystal may be unstable against one.", "The hull is built from a list of measured and predicted phases of these elements, in the same method. Most of those were relaxed by a learned potential and then loosely by DFT, which in a few left the potential's cell as it was.", "In our tests the cohesive energies of 22 transition metals missed by 0.4 eV per atom on average, and a compound carries its elements' errors in proportion.", "A label such as F1 counts that element's sites, in the structure's order.", "Our list of phases has no other structure of this formula, so none was compared.", "r²SCAN puts Cu's and Ag's filled d levels too high, so such a compound's gap is typically 1 to 2 eV too narrow, and can close."], "values": {"formation_energy_eV_per_atom": -2.77, "energy_above_hull_meV_per_atom": 71, "cohesive_energy_eV_per_atom": 4.36, "band_gap_eV": 2.19, "gap_is_direct": false, "least_direct_gap_eV": 2.25, "density_g_per_cm3": 5.87, "volume_Å3_per_atom": 14.65, "magnetic_order": "none", "dimensions_of_bonding": 3, "is_polar": false, "nearest_neighbours_Å": {"In–F": 2.17, "La–F": 2.38, "Ag–F": 2.45}, "neighbours": {"Ag": "8 F at 2.45 to 2.60 Å [AgF₈ cube]", "La": "8 F (2 at 2.38, 2 at 2.42 and 4 at 2.45 Å) [LaF₈ cube]", "In": "8 F (4 at 2.17, 2 at 2.18 and 2 at 2.42 Å)", "F1": "2 La at 2.38 and 2.42 Å and 2 Ag at 2.60 Å", "F2": "2 In at 2.18 and 2.42 Å and 2 Ag at 2.45 Å", "F3": "1 In at 2.17 Å, 1 La at 2.45 Å and 2 Ag at 2.53 and 2.59 Å"}, "shortest_distances_of_other_pairs_Å": {"Ag–Ag": 3.5, "La–In": 3.85, "Ag–In": 3.88, "La–La": 3.92, "In–In": 3.92}, "lowest_mixture_of_other_formulas": [{"formula": "Ag2InF5", "space_group": "Pnma", "share_of_atoms": 0.667, "formation_energy_eV_per_atom": -2.009, "structure_is_from": "Alexandria"}, {"formula": "LaF3", "space_group": "P-3c1", "share_of_atoms": 0.333, "formation_energy_eV_per_atom": -4.508, "structure_is_from": "the Materials Project"}], "energy_above_that_mixture_meV_per_atom": 71}, "structure": {"cell": {"a": 3.922, "b": 7.697, "c": 5.825, "beta": 91.8}, "sites": [["Ag", "2i", 0, 0.2724, 0], ["La", "1g", 0.5, 0, 0.5], ["In", "1h", 0.5, 0.5, 0.5], ["F", "2m", 0.0046, 0, 0.7367], ["F", "2n", 0.0265, 0.5, 0.2951], ["F", "4o", 0.4772, 0.2721, 0.7172]], "relaxed_in": "r²SCAN", "before_relaxation": {"source": "a calculated one from the Alexandria database", "space_group": "P2/m", "cell": {"a": 4.015, "b": 7.751, "c": 5.931, "beta": 92.6}, "sites": [["Ag", "2i", 0, 0.27, 0], ["La", "1g", 0.5, 0, 0.5], ["In", "1h", 0.5, 0.5, 0.5], ["F", "2m", 0.004, 0, 0.7307], ["F", "2n", 0.0369, 0.5, 0.2937], ["F", "4o", 0.4693, 0.2699, 0.7142]]}}, "notes_on_the_results": {"notes": ["Through its 8 F, Ag shares edges with 4 Ag, 4 La and 4 In. Through its 8 F, La shares edges with 8 Ag, 2 La and 2 In. Through its 8 F, In shares edges with 8 Ag, 2 La and 2 In.", "The formation energy is relative to fcc Ag, double hcp La, tetragonal In and F₂ molecules.", "No moments survive from a start with parallel spins.", "The band gap is indirect, from the zone-boundary point k = (0.5, 0.5, 0) to Γ. The least direct gap lies at Γ. Here k is in the reciprocal axes of the conventional cell."]}, "run_times": {"relaxation_and_ground_state": ["The learned potential PET-MAD, first guess at the structure, which DFT may not use (12 atoms): 14 s on 4 vCPUs (Intel Xeon).", "r²SCAN single point (12 atoms, 48 k-points, spin-polarised): 17 s on 4 vCPUs (Intel Xeon).", "r²SCAN relaxation, 2 runs (12 atoms, 48 k-points): 13 s (4 steps) and 16 s (6 steps) on 4 vCPUs (AMD EPYC).", "r²SCAN relaxation (12 atoms, 240 k-points, 2 steps): 11 s on 16 vCPUs (AMD EPYC).", "r²SCAN single point with band energies (12 atoms, 48 k-points, bands at 126 k-points): 9 s on 16 vCPUs (AMD EPYC).", "r²SCAN single point with band energies (12 atoms, 48 k-points, bands at 15 k-points): 10 s on 4 vCPUs (AMD EPYC).", "Together these used 10 vCPU-minutes."]}}